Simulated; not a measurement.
{"formula": "Ti6Ni7Al16", "space_group": "Fm-3m", "property": "orbital make-up of the electronic states", "method": {"name": "r²SCAN, with Löwdin's projections of the states", "program": "our DFT code", "known_error": "In our tests on 61 crystals, our DFT code and VASP agreed within 0.05 eV on a centre and 1 point on a share nine times in ten, but another choice of orbitals often changes a share by 10 to 60% of itself, and typically moves a centre by 0.1 eV, or by 0.3 for an early metal's d and 0.7 for a metal's p."}, "notes": ["Our DFT code projects the states on free atoms' orbitals, made orthogonal by Löwdin's method, and our own script averages over energy, so counts and shares are approximate.", "A shell's centre is the mean energy of the middle 80% of its filled states, over all its element's atoms, and its marks are the means around their 10% and 90% points. Its count includes its share of the bonds, so a formally empty shell has one too.", "Energies are from the Fermi level, and states are counted down to −12 eV, or −17 for Ti 3d and Al 3p. A shell may have gaps between its marks, so its centre is a mean and needn't be a level. Weight in a distant band can pull a mark far out, and the centre too.", "Densities of states are of both spins, and are converged to about 5%, except beside narrow peaks and in dips. Those at the Fermi level are averaged over about 0.1 eV, so beside a steep edge they take in its tail.", "The rest of the states lies in shells that aren't named, such as most elements' outer s, or in no orbital, as between the atoms. Most metals' empty p shells aren't projected on, so their neighbours' counts and shares take in part of that weight."], "values": {"filled_shells": {"Ti 3d": {"electrons_per_atom": 2.9, "centre_eV": -1.44, "lower_mark_eV": -4.1, "upper_mark_eV": -0.3}, "Ni 3d": {"electrons_per_atom": 8.9, "centre_eV": -2.65, "lower_mark_eV": -4.0, "upper_mark_eV": -1.4}, "Al 3p": {"electrons_per_atom": 2.4, "centre_eV": -3.96, "lower_mark_eV": -8.1, "upper_mark_eV": -1.0}}, "states_at_the_fermi_level_per_eV_per_atom": 0.35, "mean_states_per_eV_per_atom_in_ranges_from_the_fermi_level": {"−1.5 to 0 eV": 0.61, "−0.3 to 0 eV": 0.42, "0 to 0.3 eV": 0.28, "0 to 1.5 eV": 0.54}, "shares_at_the_fermi_level_percent": {"Ti 3d": 45, "Al 3p": 29, "Ni 3d": 15, "the rest": 11}, "states_at_the_fermi_level_per_eV_per_atom_of_its_element": {"Ti 3d": 0.76, "Ni 3d": 0.21, "Al 3p": 0.19}}, "structure": {"cell": {"a": 11.734}, "sites": [["Ti", "24e", 0.3173, 0, 0], ["Ni", "4a", 0, 0, 0], ["Ni", "24d", 0, 0.25, 0.25], ["Al", "32f", 0.119, 0.119, 0.119], ["Al", "32f", 0.3372, 0.3372, 0.3372]], "relaxed_in": "r²SCAN", "starting_structure": "a calculated one from the Materials Project"}, "ground_state": {"method": "r²SCAN", "program": "our DFT code", "energy_above_hull_meV_per_atom": 0, "magnetic_order": "none"}, "notes_on_the_results": {"notes": ["Within 1.5 eV of the Fermi level the density of states, per eV and atom and averaged over about 0.1 eV, is highest (0.97) at −0.80 eV. It stays above half of that from −1.63 to −0.63 eV. Within 1.5 eV of the Fermi level it is lowest (0.25) at +0.25 eV."]}, "run_times": {"this_property": ["Our DFT code, r²SCAN single point with density of states (29 atoms, 6×6×6 k-mesh, 10×10×10 k-mesh for the density of states): 28 s on 16 vCPUs (AMD EPYC)."]}}